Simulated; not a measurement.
{"formula": "CsNp2O7", "space_group": "Pm", "property": "magnetic ground state among collinear orders", "method": {"name": "r²SCAN+U (U = 1 eV on Np)", "program": "dft", "known_error": "Our tests don't give its error for the magnetic order of a compound of Np or Pu, and it can choose the wrong order, or give one to a crystal that really has none."}, "notes": ["The moments are spins alone, and a site's is that within a sphere whose radius is about 0.4 of its atom's shortest bond.", "A label such as Np2 counts that element's sites, in the structure's order.", "The values with spin–orbit coupling rest on a further run, with no atom moved and the spins started along c. All the others leave it out. A small change in an actinide's spin doesn't show that the coupling matters little.", "The moments on neptunium are the spins alone, without the orbital moment, which opposes the spin and is usually as large or larger. The real moments on neptunium, and their order, may be quite different, or they may vanish.", "With spin–orbit coupling a gap in r²SCAN+U is usually too narrow, so it needn't be nearer the real one than the gap without.", "With a U, an order of the f orbitals can distort a crystal far more than it really does."], "caution": "Some of these results are doubtful; see the notes after them.", "values": {"magnetic_order": "antiferromagnetic", "kind_of_order_is_decided_in_this_method": true, "net_moment_μB_per_formula_unit": 0.0, "site_moments_μB": {"Np2": [0.89, -0.89], "O7": [0.05, -0.05], "O4": [0.04, -0.04]}, "with_spin_orbit": {"sizes_of_spin_moments_μB": {"Np": {"from": 0.0, "to": 0.82}}}, "without_it_on_the_same_k_points": {"sizes_of_spin_moments_μB": {"Np": {"from": 0.0, "to": 0.89}}}, "list_of_orders": [{"order": "the ground state's order (spins opposed in all of the Np2–Np2 pairs at 4.20 Å, all at 6.25 Å and none at 7.19 Å)", "energy_meV_per_magnetic_atom": -12.0}, {"order": "spins opposed in all of the Np2–Np2 pairs at 4.20 Å, none at 6.25 Å and none at 7.19 Å", "energy_meV_per_magnetic_atom": -12.0}, {"order": "spins opposed in all of the Np2–Np2 pairs at 4.20 Å, all at 6.25 Å and all at 7.19 Å", "energy_meV_per_magnetic_atom": -12.0}, {"order": "spins opposed in all of the Np2–Np2 pairs at 4.20 Å, none at 6.25 Å and all at 7.19 Å", "energy_meV_per_magnetic_atom": -11.9}, {"order": "parallel spins", "energy_meV_per_magnetic_atom": 0}]}, "structure": {"cell": {"a": 6.248, "b": 4.2, "c": 7.192, "beta": 112.39}, "sites": [["Cs", "1a", 0, 0, 0], ["Np", "1b", 0.3217, 0.5, 0.6867], ["Np", "1b", 0.6052, 0.5, 0.2996], ["O", "1a", 0.3193, 0, 0.6894], ["O", "1a", 0.6033, 0, 0.3036], ["O", "1b", 0.0074, 0.5, 0.6118], ["O", "1b", 0.3413, 0.5, 0.3747], ["O", "1b", 0.3628, 0.5, 0.9859], ["O", "1b", 0.6297, 0.5, 0.7551], ["O", "1b", 0.8336, 0.5, 0.2059]], "relaxed_in": "r²SCAN+U (U = 1 eV on Np)", "starting_structure": "a calculated one from the Alexandria database"}, "ground_state": {"method": "r²SCAN+U", "program": "dft", "energy_above_hull_meV_per_atom": 55}, "notes_on_the_results": {"notes": ["By their coarse meshes of k-points, the list's energies can be several meV off.", "The crystal's relaxation began in space group P2/m with 10 atoms in the primitive cell, and didn't keep that symmetry.", "Spins are opposed in all of the Np2–Np2 pairs at 4.20 Å. The spins form alternating (110) layers, 3.4 Å apart. The pairs that O bridges at over 140° are Np–O–Np at 4.20 Å (178°), all opposed.", "This is the lowest state found from 14 collinear starts. The list's distances and energies, per magnetic atom, are from rougher runs with fewer k-points, on the structure relaxed from parallel spins. With the full k-points, and relaxed only where that promised a gain, this state lies 12.1 meV per magnetic atom below parallel spins. Relaxing this order promised next to no gain, so its structure is the one to which the parallel start relaxed. The list leaves out further states, from −0.1 up. The atoms that count as magnetic here are half of the Np.", "The electrons with a U may settle in several states, and this is the lowest that a search found in this cell. The orbitals with a U have less symmetry than the starting structure, and the atoms were free to follow."]}}